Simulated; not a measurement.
{"formula": "WMoS4", "space_group": "Cmm2", "property": "point defect", "of": {"defect": "interstitial Mo"}, "method": {"name": "HSE06 supercell at one k-point, with the atoms held where r²SCAN+rVV10 left them after a search in PBEsol, and corrected for its size, with a higher spin's energy counted from its closed shell's by a second code", "program": "VASP 6.6.1, with our DFT code for the band gap and the permittivities, our DFT code for the energy of a higher spin against its closed shell, and pydefect 0.10.1 for the correction", "known_error": "This sort of defect wasn't checked systematically, but donors' levels deeper than 0.1 eV were 0.3 eV from measured ones on average, and anion vacancies' 0.5 eV. None of those checks against measurement had a state whose energy was counted from its closed shell's by a second code, as one is here."}, "notes": ["Charges from +4 to −4 were calculated, in a supercell of 48 atoms whose images lie 9.6 Å apart. There, at one mean-value k-point, away from Γ, VASP relaxed 28 defect structures with PBEsol, and then, with r²SCAN+rVV10, the best at each charge that the defect held. A relaxation stops, often at its first step in the second functional, once it is predicted to gain under 4 meV more in the first or 8 meV in the second, and that gain is counted. One that runs out of steps may have up to 50 meV left. The size correction (after Kumagai and Oba) uses a static permittivity of 5.3 to 14.0 by axis.", "Where Mo has a partly filled d or f shell, its levels are less sure, since its structures and spins are r²SCAN's, and a hybrid too can misplace such a shell."], "caution": "Some of these results are doubtful; see the notes after them.", "structure": {"cell": {"a": 3.179, "b": 12.644, "c": 5.488}, "sites": [["W", "2a", 0, 0, 0], ["Mo", "2b", 0, 0.5, 0.4978], ["S", "4e", 0, 0.1233, 0.3318], ["S", "4e", 0, 0.3769, 0.833]], "relaxed_in": "r²SCAN+rVV10", "starting_structure": "a calculated one from the Open Quantum Materials Database"}, "values": {"host_band_gap_eV": 1.53, "stable_charges": [2, 1, 0, -1], "transition_levels": [{"charges": "+2/+1", "above_valence_band_eV": 0.4, "below_conduction_band_eV": 1.13}, {"charges": "+1/0", "above_valence_band_eV": 1.06, "below_conduction_band_eV": 0.47}, {"charges": "0/-1", "above_valence_band_eV": 1.49, "below_conduction_band_eV": 0.04}]}, "ground_state": {"method": "r²SCAN+rVV10", "program": "our DFT code", "energy_above_hull_meV_per_atom": 3, "magnetic_order": "none"}, "notes_on_the_results": {"notes": ["VASP then ran HSE06 on six of the defect's structures and on the perfect cell, with the atoms held. Those are the states that were stable in r²SCAN or might become so, and the hybrid hasn't tested any other charge. The valence-band top is the perfect cell's highest level, moved by r²SCAN's step from its k-point to the true top, and the gap of 1.5 eV is HSE06's by our DFT code. These values leave out spin–orbit coupling, which narrows the ground state's gap by 0.05 eV.", "As the Fermi level rises through the gap, the defect's charge goes from +2 to +1, then 0, then −1. (+2/+1) lies 0.40 eV above the valence-band top and 1.13 eV below the conduction-band bottom. (+1/0) lies 1.06 eV above the valence-band top and 0.47 eV below the conduction-band bottom. (0/−1) lies 1.49 eV above the valence-band top and 0.04 eV below the conduction-band bottom.", "Counting from the valence-band top, the study from r²SCAN+rVV10's energies, in the same gap, has (+2/+1) at 0.24 eV; (+1/0) at 0.86 eV; (0/−1) at 1.31 eV.", "At a charge of +2, with two unpaired electrons and 66% of the atoms' spin on one Mo, it has 6 S at 2.31 to 2.79 Å. At a charge of +1, with one unpaired electron and 57% of the atoms' spin on one Mo, it has 4 S at 2.30 to 2.35 Å. At a charge of 0, it has 4 S at 2.28 to 2.31 Å. At a charge of −1, with one unpaired electron and 67% of the atoms' spin on three Mo, it has 4 S at 2.25 to 2.30 Å.", "Where a closed shell's last filled and first empty orbitals lay close in energy and were at least partly localised, our DFT code relaxed it in r²SCAN+rVV10 both without spin and as a triplet. For the charge of +2, where they lay 0.64 eV apart, the triplet was then relaxed in VASP too, and there it lies 0.02 eV lower than the closed shell, and so takes its place. So the spin at +2 is unsure in r²SCAN+rVV10. The same test on that triplet gave a quintet, which lies 0.13 eV higher than the triplet. So the spin at +2 is unsure in r²SCAN+rVV10. For the charge of 0, where they lay 0.45 eV apart, the triplet lies 0.32 eV higher than the closed shell once the spread carriers have moved with the band edges (0.13 eV higher before). So the spin at 0 is unsure in r²SCAN+rVV10. Our DFT code then ran HSE06 on both spins, each held at its own structure in r²SCAN+rVV10. The higher spin's energy is VASP's for the closed shell plus our DFT code's difference, and its atoms' spins are our DFT code's, by Hirshfeld's partition. In HSE06 the triplet at +2 is 0.07 eV lower than the closed shell, and takes its place. That is too near for HSE06 to settle the spin. In HSE06 the quintet at +2 is 0.01 eV higher than the closed shell. In HSE06 the triplet at 0 is 0.15 eV higher than the closed shell. That is too near for HSE06 to settle the spin. At the closed shell's structure instead, the triplet lies 0.25 eV higher than the closed shell. No state with opposed spins and no net moment was sought.", "Each charge's spin was chosen in PBEsol, unless a triplet was run as above, and at a k-point that splits degenerate levels, so a higher one may be the true one. Only its likeliest places were calculated, so a lower one may have been missed. Only the nearest neighbours are listed, so longer bonds may be left out.", "The level (0/−1) lies so near the conduction-band bottom that the charge −1 may not be stable.", "The remaining notes are on the crystal's structure and ground state.", "At its size, the gap in r²SCAN+rVV10 is typically 20 to 40% too narrow, by our tests, and can be under half the real one."]}, "run_times": {"this_property": ["Our DFT code, r²SCAN single point, 2 runs (6 atoms): 5 s (120 k-points) and 9 s (360 k-points) on 4 vCPUs (AMD EPYC).", "Our DFT code, r²SCAN single point with band energies, 4 runs (6 atoms): from 6 s (120 k-points, bands at 35 k-points) to 8 s (162 k-points, bands at 4 k-points) on 4 vCPUs (AMD EPYC), summing to 30 s.", "Our DFT code, HSE06 single point with band energies (6 atoms, 162 k-points, bands at 3 k-points): 60 s on 16 vCPUs (AMD EPYC).", "Our DFT code, r²SCAN DFPT Γ-point phonons, permittivity and Born charges with their ground state (6 atoms, 160 k-points, further k-points of its own for the field's response): 25 s on 16 vCPUs (AMD EPYC).", "pydefect, finite-size charge corrections, 43 runs: 2 to 4 s each on 4 vCPUs, summing to 2.0 min.", "Our DFT code, r²SCAN+rVV10 relaxation of a supercell's atoms, to compare its spins, 6 runs (49 atoms, 1 k-point): from 38 s (1 step) to 5.7 min (spin-polarised, 3 steps) on 4 vCPUs (Intel Xeon), summing to 14 min.", "Our DFT code, HSE06 single point of a supercell, to compare its spins, 6 runs (49 atoms, 1 k-point): from 1.7 min to 7.5 min (spin-polarised) on 4 vCPUs (Intel Xeon), summing to 26 min.", "Its runs, timed or not, include those on the perfect crystal, and the semilocal search for the defect's structures."]}}